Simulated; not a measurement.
{"formula": "Y2Pd3AuSn4", "space_group": "P-4m2", "property": "relaxed structure and formation energy", "method": {"name": "r²SCAN", "program": "dft", "known_error": "On alloys and other crystals with few anions or none in our tests, it missed measured formation enthalpies by 0.05 eV per atom and volumes by 1.5% on average. Its competing phases and elements may have used any of our builds. Put on one zero, their energies agreed within 0.13 meV per atom in nine of ten, but about one magnetic run in fifty ended in another state."}, "notes": ["The values with spin–orbit coupling rest on a further run, with no atom moved. All the others leave it out.", "The hull is built from a list of measured and predicted phases of these elements, in the same method. Most of those were relaxed by a learned potential and then loosely by DFT, which in a few left the potential's cell as it was.", "In our tests the cohesive energies of 22 transition metals missed by 0.4 eV per atom on average, and a compound carries its elements' errors in proportion.", "The states at the Fermi level are averaged over about 0.1 eV.", "A label such as Pd1 counts that element's sites, in the structure's order.", "The formation energy is relative to hcp Y (ferromagnetic in r²SCAN, unlike the real metal; the moments lower that metal by about 40 meV per Y atom), fcc Pd (ferromagnetic in r²SCAN, unlike the real metal; the moments lower that metal by about 10 meV per Pd atom), fcc Au and grey Sn.", "Our list of phases has no other structure of this formula, so none was compared.", "r²SCAN puts grey tin, the reference for Sn, about 0.1 eV per atom too far below white tin, the metal (against the real difference in Mehl et al., arXiv:2010.07168). So a metal's formation energy can be about 0.1 eV too high for each Sn atom, as our fit to measured intermetallics also finds, with a wide scatter. That changes its energy above the hull only where elemental Sn is a competing phase."], "structure": {"cell": {"a": 4.441, "c": 11.116}, "sites": [["Y", "2g", 0, 0.5, 0.239], ["Pd", "1a", 0, 0, 0], ["Pd", "2g", 0, 0.5, 0.6333], ["Au", "1b", 0.5, 0.5, 0], ["Sn", "1c", 0.5, 0.5, 0.5], ["Sn", "1d", 0, 0, 0.5], ["Sn", "2g", 0, 0.5, 0.863]], "relaxed_in": "r²SCAN", "before_relaxation": {"source": "a guess, made by putting other elements into a known structure and scaling its cell", "space_group": "P-4m2", "cell": {"a": 4.576, "c": 10.582}, "sites": [["Y", "2g", 0, 0.5, 0.2501], ["Pd", "1a", 0, 0, 0], ["Pd", "2g", 0, 0.5, 0.62], ["Au", "1b", 0.5, 0.5, 0], ["Sn", "1c", 0.5, 0.5, 0.5], ["Sn", "1d", 0, 0, 0.5], ["Sn", "2g", 0, 0.5, 0.8702]]}}, "values": {"formation_energy_eV_per_atom": -0.684, "energy_above_hull_meV_per_atom": 103, "cohesive_energy_eV_per_atom": 4.38, "band_gap_eV": 0.0, "states_at_fermi_level_per_eV_per_atom": 0.4, "unenhanced_sommerfeld_coefficient_mJ_per_K2_per_mol_of_atoms": 0.95, "density_g_per_cm3": 8.85, "volume_Å3_per_atom": 21.92, "magnetic_order": "none", "formation_energy_with_spin_orbit_eV_per_atom": -0.685, "band_gap_with_spin_orbit_eV": 0.0, "states_at_fermi_level_with_spin_orbit_per_eV_per_atom": 0.4, "dimensions_of_bonding": 3, "is_polar": false, "nearest_neighbours_Å": {"Pd–Sn": 2.55, "Au–Sn": 2.69, "Y–Sn": 3.34}, "neighbours": {"Y": "8 Sn (4 at 3.34 and 4 at 3.65 Å), 6 Pd (4 at 3.45 and 2 at 3.46 Å) and 2 Au at 3.46 Å [1 more Sn at 4.18 Å]", "Pd1": "4 Sn at 2.69 Å, 4 Au at 3.14 Å and 4 Y at 3.46 Å", "Pd2": "5 Sn (1 at 2.55 and 4 at 2.67 Å) and 4 Y at 3.45 Å", "Au": "4 Sn at 2.69 Å, 4 Pd at 3.14 Å and 4 Y at 3.46 Å", "Sn1 and Sn2": "4 Pd at 2.67 Å, 4 Sn at 3.14 Å and 4 Y at 3.65 Å [distorted cuboctahedron]", "Sn3": "3 Pd (1 at 2.55 and 2 at 2.69 Å), 2 Au at 2.69 Å and 4 Y at 3.34 Å"}, "lowest_mixture_of_other_formulas": [{"formula": "PdSn", "space_group": "Pnma", "share_of_atoms": 0.4, "formation_energy_eV_per_atom": -0.503, "structure_is_from": "the Materials Project"}, {"formula": "YAuSn", "space_group": "F-43m", "share_of_atoms": 0.3, "formation_energy_eV_per_atom": -0.963, "structure_is_by_analogy": true}, {"formula": "YPdSn", "space_group": "Pnma", "share_of_atoms": 0.3, "formation_energy_eV_per_atom": -0.989, "structure_is_from": "the Materials Project"}], "energy_above_that_mixture_meV_per_atom": 103}, "notes_on_the_results": {"notes": ["DFT reaches this structure both by itself and after a learned potential has taken the relaxation's first steps. No distortion of lower symmetry was looked for, except any that an order of spins or orbitals brings, so the crystal may be unstable against one.", "The YAuSn in the mixture lies 51 meV per atom below a measured form, which is in space group P6_3mc (COD 1510305).", "No lower state came from starting with parallel or opposed spins."]}, "run_times": {"relaxation_and_ground_state": ["The learned potential PET-MAD, first guess at the structure, which DFT may not use (10 atoms): 11 s on 4 vCPUs (AMD EPYC).", "r²SCAN single point, 10 runs: from 8 s (10 atoms, 50 k-points, spin-polarised) to 54 s (20 atoms, 72 k-points, spin-polarised, light settings) on 4 vCPUs, summing to 4.4 min.", "r²SCAN single point, 2 runs (20 atoms, 72 k-points, spin-polarised, light settings): 22 to 23 s each on 16 vCPUs.", "r²SCAN relaxation, 2 runs (10 atoms, 5 steps): 13 s (196 k-points) and 16 s (384 k-points) on 16 vCPUs (Intel Xeon).", "r²SCAN relaxation (10 atoms, 72 k-points, 5 steps): 9 s on 4 vCPUs (AMD EPYC).", "r²SCAN single point with band energies (10 atoms, 196 k-points, bands at 121 k-points): 15 s on 16 vCPUs (AMD EPYC).", "r²SCAN single point with density of states (10 atoms, 147 k-points, 1,176-point k-mesh for the density of states): 13 s on 16 vCPUs (AMD EPYC).", "r²SCAN+SOC single point with density of states (10 atoms, 147 k-points, 1,176-point k-mesh for the density of states): 76 s on 16 vCPUs (Intel Xeon).", "Together these used 66 vCPU-minutes."]}}